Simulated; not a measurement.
{"formula": "RbBe2RhF8", "space_group": "R-3m", "property": "relaxed structure and formation energy", "method": {"name": "r²SCAN", "program": "dft", "known_error": "On oxides and halides in our tests, it missed measured formation enthalpies by 0.07 eV per atom and volumes by 1% on average. Its competing phases and elements may have used any of our builds. Put on one zero, their energies agreed within 0.13 meV per atom in nine of ten, but about one magnetic run in fifty ended in another state."}, "notes": ["A learned potential took the relaxation's first steps, and DFT finished it. No distortion of lower symmetry was looked for, except any that an order of spins or orbitals brings, so the crystal may be unstable against one.", "The hull is built from a list of measured and predicted phases of these elements, in the same method. Most of those were relaxed by a learned potential and then loosely by DFT, which in a few left the potential's cell as it was.", "In our tests the cohesive energies of 22 transition metals missed by 0.4 eV per atom on average, and a compound carries its elements' errors in proportion.", "A label such as F1 counts that element's sites, in the structure's order.", "The formation energy is relative to bcc Rb, hcp Be, fcc Rh and F₂ molecules.", "Our list of phases has no other structure of this formula, so none was compared.", "In our tests on compounds of Rh, Ir, Pd, Pt or Au with oxygen or a halogen, the gap in r²SCAN was typically 30 to 50% narrower than HSE06's, which may itself be too wide."], "values": {"formation_energy_eV_per_atom": -2.813, "energy_above_hull_meV_per_atom": 80, "cohesive_energy_eV_per_atom": 4.55, "band_gap_eV": 2.61, "gap_is_direct": true, "least_direct_gap_eV": 2.61, "density_g_per_cm3": 3.26, "volume_Å3_per_atom": 15.19, "magnetic_order": "none", "dimensions_of_bonding": 3, "is_polar": false, "nearest_neighbours_Å": {"Be–F": 1.47, "Rh–F": 1.97, "Rb–F": 3.07}, "neighbours": {"Rb": "6 F at 3.07 Å", "Be": "4 F (1 at 1.47 and 3 at 1.57 Å) [BeF₄ tetrahedron]", "Rh": "6 F at 1.97 Å [RhF₆ octahedron, angles 85 to 95°]", "F1": "1 Be at 1.47 Å and 3 Rb at 3.07 Å", "F2": "1 Be at 1.57 Å and 1 Rh at 1.97 Å"}, "shortest_distances_of_other_pairs_Å": {"Be–Rh": 3.49, "Rb–Be": 3.67}, "lowest_mixture_of_other_formulas": [{"formula": "RbBe2F5", "space_group": "P1", "share_of_atoms": 0.667, "formation_energy_eV_per_atom": -3.434, "structure_is_from": "the Materials Project"}, {"formula": "RhF3", "space_group": "R-3c", "share_of_atoms": 0.333, "formation_energy_eV_per_atom": -1.811, "structure_is_from": "the Materials Project"}], "energy_above_that_mixture_meV_per_atom": 80}, "structure": {"cell": {"a": 5.208, "c": 23.278}, "sites": [["Rb", "3a", 0, 0, 0], ["Be", "6c", 0, 0, 0.2427], ["Rh", "3b", 0, 0, 0.5], ["F", "6c", 0, 0, 0.306], ["F", "18h", 0.1627, 0.8373, 0.2193]], "relaxed_in": "r²SCAN", "before_relaxation": {"source": "a calculated one from the Alexandria database", "space_group": "R-3m", "cell": {"a": 5.276, "c": 23.799}, "sites": [["Rb", "3a", 0, 0, 0], ["Be", "6c", 0, 0, 0.2415], ["Rh", "3b", 0, 0, 0.5], ["F", "6c", 0, 0, 0.304], ["F", "18h", 0.1627, 0.8373, 0.2191]]}}, "notes_on_the_results": {"notes": ["Through its 4 F, Be shares corners with 3 Rh. Through its 6 F, Rh shares corners with 6 Be. That count leaves out Rb.", "No moments survive from a start with parallel spins.", "The band gap is direct, at the zone-boundary point k = (0.5, 0, 0.5). Here k is in the reciprocal axes of the conventional cell."]}, "run_times": {"relaxation_and_ground_state": ["The learned potential PET-MAD, first guess at the structure, which DFT may not use (12 atoms): 14 s on 4 vCPUs (Intel Xeon).", "r²SCAN single point, 2 runs (12 atoms): 6 s (49 k-points, spin-polarised) and 8 s (196 k-points) on 4 vCPUs (Intel Xeon).", "r²SCAN relaxation (12 atoms, 49 k-points, 7 steps): 11 s on 4 vCPUs (Intel Xeon).", "r²SCAN single point with band energies, 2 runs (12 atoms, 49 k-points): 7 s (bands at 18 k-points) and 11 s (bands at 51 k-points) on 4 vCPUs (Intel Xeon).", "Together these used 3.8 vCPU-minutes."]}}